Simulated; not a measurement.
{"formula": "ZrAuGaAl", "space_group": "Pmmm", "property": "plasma frequency and Fermi velocity", "method": {"name": "r²SCAN", "program": "The DFT code and BoltzTraP2 26.3.1", "known_error": "In our tests on 28 metals, its plasma frequencies missed the measured ones by 13% in the median and were mostly too high, most of all in the magnets Fe and FeSn, at 1.7 and 2.6 times the measured."}, "notes": ["BoltzTraP2 interpolated the bands from 468 irreducible k-points. The sums over the Fermi surface are at 300 K, without spin–orbit coupling. The plasma frequency is Drude's, unscreened. All electrons are taken to have one mean free path λ, which isn't calculated. Correlations that make electrons heavier are left out."], "structure": {"cell": {"a": 3.978, "b": 4.084, "c": 4.288}, "sites": [["Zr", "1a", 0, 0, 0], ["Au", "1g", 0, 0.5, 0.5], ["Ga", "1f", 0.5, 0.5, 0], ["Al", "1d", 0.5, 0, 0.5]], "relaxed_in": "r²SCAN", "starting_structure": "a calculated one from the Alexandria database"}, "values": {"plasma_frequency_eV": 5.12, "rms_fermi_velocity_1e5_m_per_s": 6.75, "resistivity_times_mean_free_path_1e-16_ohm_m2": 13.8, "lowest_plasma_frequency_eV": 4.75, "highest_plasma_frequency_eV": 5.54, "resistivity_times_mean_free_path_along_best_axis_1e-16_ohm_m2": 11.4, "resistivity_times_mean_free_path_along_worst_axis_1e-16_ohm_m2": 15.8}, "ground_state": {"method": "r²SCAN", "program": "dft", "energy_above_hull_meV_per_atom": 46, "magnetic_order": "none"}, "notes_on_the_results": {"notes": ["The plasma frequency is 5.54 eV along a, 5.04 along b and 4.75 along c, with a root mean square of 5.12. On their own k-mesh, these sums have 0.38 states per eV and atom at the Fermi level.", "The resistivity times λ is 11.4 × 10⁻¹⁶ Ω m² along a, 14.9 along b and 15.8 along c, with a harmonic mean of 13.8."]}, "run_times": {"this_property": ["r²SCAN single point with band energies, 3 runs (4 atoms, 640 k-points): from 9 s (bands at 189 k-points) to 12 s (bands at 468 k-points) on 4 vCPUs (AMD EPYC), summing to 31 s.", "BoltzTraP2, band interpolation and Boltzmann transport, 2 runs (4 atoms, 3 bands): 8 s (189 irreducible k-points) and 8 s (468 irreducible k-points) on 4 vCPUs (AMD EPYC).", "Together these used 3.1 vCPU-minutes."]}}